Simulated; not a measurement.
{"formula": "Cr4Ni15Ga", "space_group": "P4/mmm", "property": "magnetic moments under pressure", "method": {"name": "r²SCAN, from cells of slightly less and more volume with the shape and atoms relaxed, at 0 K", "program": "dft", "known_error": "In our tests of r²SCAN on three strongly magnetic metals, the net moment's fall with pressure was within 12% of the measured one in two of them, but three times too small in YFe₂, and in 29 crystals whose d ln m/d ln V was 1 or more, another meta-GGA found no magnetic order in half, and typically differed by a factor of two in the rest."}, "notes": ["The remaining notes are on the crystal's structure and ground state.", "r²SCAN puts the magnetic metals Cr, Fe and Co too low in energy beside many of their compounds, so one that has been made can seem unstable, most of all where that element is among its competing phases.", "r²SCAN can give a metal moments that are too large, or that the real one lacks, and can choose the wrong order."], "values": {"log_moment_slope_with_log_volume": 2.07, "hydrostatic_bulk_modulus_GPa": 195}, "structure": {"cell": {"a": 3.527, "c": 17.663}, "sites": [["Cr", "2g", 0, 0, 0.2], ["Cr", "2g", 0, 0, 0.4003], ["Ni", "1c", 0.5, 0.5, 0], ["Ni", "2e", 0, 0.5, 0.5], ["Ni", "2h", 0.5, 0.5, 0.1996], ["Ni", "2h", 0.5, 0.5, 0.4], ["Ni", "4i", 0, 0.5, 0.1006], ["Ni", "4i", 0, 0.5, 0.2996], ["Ga", "1a", 0, 0, 0]], "relaxed_in": "r²SCAN", "starting_structure": "a calculated one from the Alexandria database"}, "ground_state": {"method": "r²SCAN", "program": "dft", "energy_above_hull_meV_per_atom": 17, "magnetic_order": "ferrimagnetic"}, "notes_on_the_results": {"notes": ["With 2% less and more volume (steps of 0.02 in ln V), and the shape and atoms relaxed, in the same magnetic order, the pressure changes by +4.11 and −3.71 GPa, which is a bulk modulus of 195 GPa. Each 1% of volume changes a by 0.33% and c by 0.34%.", "The integral of the spin density's size, which is 0.75 μB per atom, changes by −4.07% when squeezed and by +4.19% when stretched, so d ln m/d ln V is 2.07. The net moment changes by −0.012 and +0.020 μB per formula unit."]}, "run_times": {"this_property": ["r²SCAN relaxation in a fixed cell, 7 runs (20 atoms, 392 k-points, spin-polarised, 3 steps): 83 s to 4.7 min each on 16 vCPUs (Intel Xeon), summing to 14 min."]}}